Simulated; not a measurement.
{"series": "Capture at the levels of B_C–V_Si in 4H-SiC", "what_changes": "the charge", "about": "These values are gathered from the members' own records, and the series may have further members that aren't given here. A pair of members is compared in the methods that have both. The methods disagree on it if two put it in opposite orders, each by more than any stated margin, and it's otherwise too close to tell if one is within that margin. Signs are counted likewise. A percentage is null where the mean size is within the margin. Agreement between methods doesn't show that they're right.", "quantities": [{"quantity": "the level above the valence band, in eV", "methods_and_checks": ["DFT, in supercells of 120 to 224 sites, with the screened hybrid HSE06, r²SCAN with 1/ε∞ of exact exchange (DD-r²SCAN), the middle-range hybrid HISS and plain r²SCAN. Each has its own band edges and its own curves, along the line between the two charges' minima. A small v is a vacancy. HSE06's levels passed their lab check, missing 55 measured ones, mostly in Si, Ge and GaN, by 0.13 eV on average (10% of the gap), while HISS's and r²SCAN's failed it. HSE06's differences within a host missed by 0.14 eV, nearly their own mean size, its only three in oxides were about 0.4 eV too shallow, and no gate oxide or silicon nitride was checked."], "members": [{"member": "(0/-1)", "note": "It lies on the quasi-cubic site of C and the quasi-cubic site of Si.", "HSE06": 2.04, "DD-r²SCAN": 2.18, "HISS": 2.07, "r²SCAN": 1.9}, {"member": "(-1/-2)", "note": "It lies on the quasi-cubic site of C and the quasi-cubic site of Si. Its own record has further notes.", "HSE06": 2.87, "DD-r²SCAN": 2.96, "HISS": 3.0, "r²SCAN": 2.6}], "agreement": {"margin": 0.03, "all methods": {"on_each_member's_sign": {"agree": 2, "disagree": 0}, "on_each_pair's_order": {"disagree": 0}}, "DD-r²SCAN against HSE06": {"on_each_member's_sign": {"agree": 2, "disagree": 0}, "on_each_pair's_order": {"disagree": 0}, "mean_difference": 0.115, "mean_absolute_difference_as_percent_of_the_mean_size": 4.7, "mean_absolute_difference_in_changes_between_members_as_percent_of_their_mean_size": 6.0}, "HISS against HSE06": {"on_each_member's_sign": {"agree": 2, "disagree": 0}, "on_each_pair's_order": {"disagree": 0}, "mean_difference": 0.08, "mean_absolute_difference_as_percent_of_the_mean_size": 3.3, "mean_absolute_difference_in_changes_between_members_as_percent_of_their_mean_size": 12.0}, "r²SCAN against HSE06": {"on_each_member's_sign": {"agree": 2, "disagree": 0}, "on_each_pair's_order": {"disagree": 0}, "mean_difference": -0.205, "mean_absolute_difference_as_percent_of_the_mean_size": 8.4, "mean_absolute_difference_in_changes_between_members_as_percent_of_their_mean_size": 15.7}}}, {"quantity": "the mean of the two charges' relaxation energies, in eV", "methods_and_checks": ["DFT, in supercells of 120 to 224 sites, with the screened hybrid HSE06, r²SCAN with 1/ε∞ of exact exchange (DD-r²SCAN), the middle-range hybrid HISS and plain r²SCAN. Each has its own band edges and its own curves, along the line between the two charges' minima. A small v is a vacancy. These missed their lab check: 20 in HSE06, mostly in GaN, were too large by 0.17 eV on average (53% of their mean), as an offset and not a factor, though changes within a host were good to 28%."], "members": [{"member": "(0/-1)", "note": "It lies on the quasi-cubic site of C and the quasi-cubic site of Si.", "HSE06": 0.32, "DD-r²SCAN": 0.33, "HISS": 0.36, "r²SCAN": 0.29}, {"member": "(-1/-2)", "note": "It lies on the quasi-cubic site of C and the quasi-cubic site of Si. Its own record has further notes.", "HSE06": 0.35, "DD-r²SCAN": 0.35, "HISS": 0.39, "r²SCAN": 0.3}], "agreement": {"margin": 0.03, "all methods": {"on_each_member's_sign": {"agree": 2, "disagree": 0}, "on_each_pair's_order": {"agree": 0, "disagree": 0}}, "DD-r²SCAN against HSE06": {"on_each_member's_sign": {"agree": 2, "disagree": 0}, "on_each_pair's_order": {"agree": 0, "disagree": 0}, "mean_difference": 0.005, "mean_absolute_difference_as_percent_of_the_mean_size": 1.5, "mean_absolute_difference_in_changes_between_members_as_percent_of_their_mean_size": null}, "HISS against HSE06": {"on_each_member's_sign": {"agree": 2, "disagree": 0}, "on_each_pair's_order": {"agree": 0, "disagree": 0}, "mean_difference": 0.04, "mean_absolute_difference_as_percent_of_the_mean_size": 11.9, "mean_absolute_difference_in_changes_between_members_as_percent_of_their_mean_size": null}, "r²SCAN against HSE06": {"on_each_member's_sign": {"agree": 2, "disagree": 0}, "on_each_pair's_order": {"agree": 0, "disagree": 0}, "mean_difference": -0.04, "mean_absolute_difference_as_percent_of_the_mean_size": 11.9, "mean_absolute_difference_in_changes_between_members_as_percent_of_their_mean_size": null}}}, {"quantity": "the classical barrier to capturing an electron, in eV, where the level is in the gap and the curves give one under 2.5", "methods_and_checks": ["DFT, in supercells of 120 to 224 sites, with the screened hybrid HSE06, r²SCAN with 1/ε∞ of exact exchange (DD-r²SCAN), the middle-range hybrid HISS and plain r²SCAN. Each has its own band edges and its own curves, along the line between the two charges' minima. A small v is a vacancy. These missed their lab check: half of 16 in HSE06 were 0.12 to 2.3 eV where the measured activation energy is under 0.09, so a high one doesn't show that the real capture is slow."], "members": [{"member": "(0/-1)", "note": "It lies on the quasi-cubic site of C and the quasi-cubic site of Si. HSE06's and HISS's rest on an extended curve."}, {"member": "(-1/-2)", "note": "It lies on the quasi-cubic site of C and the quasi-cubic site of Si. Its own record has further notes.", "HSE06": 0.0, "DD-r²SCAN": 0.03, "HISS": 0.06, "r²SCAN": 0.07}]}]}